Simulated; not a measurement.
{"formula": "Sr2NiCmO6", "space_group": "Fm-3m", "property": "effective masses", "method": {"name": "r²SCAN+U without spin–orbit coupling or phonons, as the bare bands' conductivity masses, averaged over each edge's carriers at 300 K", "program": "The DFT code and BoltzTraP2 26.3.1", "known_error": "We have no test on magnets or on f bands, whose masses depend strongly on the functional and the U."}, "notes": ["The distance to the next band is the least at one k-point, among the states within 0.1 eV of the edge.", "A density-of-states mass is that of one band with both spins which would hold as many carriers.", "The moments are held in their order, which a real crystal may have lost at 300 K. Another order, even of nearly the same energy, can halve or double a heavy mass.", "These masses can depend strongly on the U, and with the same U two codes differed by a quarter in one of our tests. Real carriers in such a crystal may hop as small polarons, which are left out.", "In reality an actinide's 5f bands are much changed by spin–orbit coupling and by correlation, which are left out, so the figures for any edge that is made of them are only a rough guide.", "The remaining notes are on the crystal's structure and ground state.", "Nearly all the compounds of Cm from which the hull is built are copies of like elements' compounds, so a missing competing phase is likelier than usual.", "The ground state's two gaps alone don't show whether spin–orbit coupling has inverted the bands.", "In our tests on oxides, the gap in r²SCAN with a U missed measured ones by 0.5 eV on average, and was about as often too wide as too narrow.", "r²SCAN+U can choose the wrong magnetic order, or give one to a crystal that really has none."], "caution": "Some of these results are doubtful; see the notes after them.", "values": {"electron_mass_mₑ": 0.8, "electron_density_of_states_mass_mₑ": 1.3, "effective_density_of_conduction_states_at_300_K_per_cm3": 3.9e+19, "conduction_bottom_at": "L", "distance_to_the_next_conduction_band_of_its_spin_eV": 1.98, "distance_to_the_conduction_bottom_of_the_other_spin_eV": 2.41, "hole_mass_mₑ": 0.29, "hole_density_of_states_mass_mₑ": 0.91, "effective_density_of_valence_states_at_300_K_per_cm3": 2.2e+19, "valence_top_at": "X", "distance_to_the_next_valence_band_of_its_spin_eV": 0.21, "distance_to_the_valence_top_of_the_other_spin_eV": 0.53}, "structure": {"cell": {"a": 8.071}, "sites": [["Sr", "8c", 0.25, 0.25, 0.25], ["Ni", "4a", 0, 0, 0], ["Cm", "4b", 0.5, 0.5, 0.5], ["O", "24e", 0.2429, 0, 0]], "relaxed_in": "r²SCAN+U (U = 2.4 eV on Ni)", "starting_structure": "a guess, made by putting other elements into another crystal's structure, with its cell estimated from like compounds, by learned potentials and a fit to DFT's volumes"}, "ground_state": {"method": "r²SCAN+U", "program": "dft", "energy_above_hull_meV_per_atom": 47, "magnetic_order": "ferromagnetic"}, "notes_on_the_results": {"notes": ["HSE06 leaves no gap, so the real crystal may be a semimetal without these band edges."]}, "run_times": {"this_property": ["r²SCAN+U single point with band energies (10 atoms, 7×7×7 k-mesh, bands at 22 k-points, spin-polarised): 36 s on 4 vCPUs (Intel Xeon).", "r²SCAN+U single point with band energies, 5 runs (10 atoms, 7×7×7 k-mesh, spin-polarised): from 20 s (bands at 250 k-points) to 48 s (bands at 320 k-points) on 16 vCPUs (Intel Xeon), summing to 2.5 min.", "BoltzTraP2, band interpolation and Boltzmann transport (10 atoms, 9 bands, 618 irreducible k-points): 23 s on 4 vCPUs (Intel Xeon).", "Together these used 44 vCPU-minutes."]}}